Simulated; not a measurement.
{"formula": "YP5O14", "space_group": "C2/c", "property": "point defect", "of": {"defect": "Y vacancy", "site": ["Y", "4e", 0, 0.4684, 0.25]}, "method": {"name": "HSE06 supercell at one k-point, with the atoms held where r²SCAN left them after a search in PBEsol, and corrected for its size", "program": "VASP 6.6.1, with our DFT code for the band gap and the permittivities, and pydefect 0.10.1 for the correction", "known_error": "This sort of defect wasn't checked systematically, but donors' levels deeper than 0.1 eV were 0.3 eV from measured ones on average, and anion vacancies' 0.5 eV; it binds localised holes less deeply than our study in r²SCAN, by up to 2 eV in the widest gaps."}, "notes": ["VASP then ran HSE06 on six of the defect's structures and on the perfect cell, with the atoms held. Those are the states that were stable in r²SCAN or might become so, and the hybrid hasn't tested any other charge. The valence-band top is the perfect cell's highest level, moved by r²SCAN's step from its k-point to the true top, and the gap of 7.5 eV is HSE06's by our DFT code.", "Only the nearest neighbours are listed, so longer bonds may be left out.", "The remaining notes are on the crystal's structure and ground state.", "The gap in r²SCAN is typically 20 to 30% too narrow, by our tests."], "caution": "Some of these results are doubtful; see the notes after them.", "values": {"host_band_gap_eV": 7.5, "stable_charges": [2, 1, 0, -2, -3], "further_charges_may_be_stable": true, "transition_levels": [{"charges": "+2/+1", "above_valence_band_eV": 0.75, "below_conduction_band_eV": 6.75}, {"charges": "+1/0", "above_valence_band_eV": 1.37, "below_conduction_band_eV": 6.12}, {"charges": "0/-2", "above_valence_band_eV": 2.4, "below_conduction_band_eV": 5.09}, {"charges": "-2/-3", "above_valence_band_eV": 3.07, "below_conduction_band_eV": 4.42}]}, "structure": {"cell": {"a": 12.919, "b": 12.791, "c": 12.467, "beta": 91.43}, "sites": [["Y", "4e", 0, 0.0201, 0.25], ["Y", "4e", 0, 0.4684, 0.25], ["P", "8f", 0.0239, 0.3486, 0.5336], ["P", "8f", 0.146, 0.034, 0.9996], ["P", "8f", 0.1488, 0.1683, 0.6029], ["P", "8f", 0.1779, 0.2483, 0.2605], ["P", "8f", 0.1823, 0.3632, 0.8906], ["O", "8f", 0.0239, 0.3983, 0.4273], ["O", "8f", 0.0602, 0.4028, 0.6327], ["O", "8f", 0.0769, 0.0655, 0.087], ["O", "8f", 0.0855, 0.2393, 0.5223], ["O", "8f", 0.0899, 0.1287, 0.693], ["O", "8f", 0.0918, 0.3019, 0.9437], ["O", "8f", 0.113, 0.038, 0.8863], ["O", "8f", 0.1161, 0.1549, 0.2844], ["O", "8f", 0.1291, 0.3491, 0.2322], ["O", "8f", 0.1527, 0.4516, 0.8219], ["O", "8f", 0.1935, 0.0822, 0.5273], ["O", "8f", 0.2419, 0.2731, 0.8348], ["O", "8f", 0.2441, 0.2375, 0.636], ["O", "8f", 0.2496, 0.3966, 0.9916]], "relaxed_in": "r²SCAN", "starting_structure": "a calculated one from the Materials Project"}, "ground_state": {"method": "r²SCAN", "program": "our DFT code", "energy_above_hull_meV_per_atom": 0, "magnetic_order": "none"}, "notes_on_the_results": {"notes": ["Charges from +3 to −3 were calculated, in a supercell of 80 atoms whose images lie 9.1 Å apart. There, at one mean-value k-point, away from Γ, VASP relaxed 59 defect structures with PBEsol, and then, with r²SCAN, the best at each charge that the defect held. A relaxation stops, often at its first step in the second functional, once it is predicted to gain under 4 meV more in the first or 8 meV in the second, and that gain is counted. One that runs out of steps may have up to 50 meV left. The size correction (after Kumagai and Oba) uses a static permittivity of 5.6 to 6.1 by axis. Of two sites it is on the one that is lowest at a charge of −3, by 0.36 eV in PBEsol. Its other charges were started only there, and on another site its levels may differ.", "As the Fermi level rises through the gap, the defect's charge goes from +2 to +1, then 0, then −2, then −3. (+2/+1) lies 0.75 eV above the valence-band top and 6.75 eV below the conduction-band bottom. (+1/0) lies 1.37 eV above the valence-band top and 6.12 eV below the conduction-band bottom. (0/−2) lies 2.40 eV above the valence-band top and 5.09 eV below the conduction-band bottom. It takes more than one electron at once, but there the charge −1 lies 0.04 eV higher, so near that a negative U isn't shown. (−2/−3) lies 3.07 eV above the valence-band top and 4.42 eV below the conduction-band bottom.", "Counting from the valence-band top, the study from r²SCAN's energies, in the same gap, has (+2/+1) at 0.95 eV; (+1/0) at 1.33 eV; (0/−2) unsettled at 1.74 eV; (−2/−3) at 4.26 eV. That study's energy at a charge of −2 isn't plain r²SCAN's, whose self-interaction tends to spread a carrier. The trapped hole's energy is taken from its orbital, as calculated in the same structure without that carrier.", "At a charge of −3, its 8 nearest O (at first 2.28 to 2.40 Å away) move by 0.2 to 0.5 Å outwards. At a charge of −2, with one unpaired electron and 71% of the atoms' spin on one O, one O atom nearby moves 1.0 Å towards the site, and then has 2 P at 1.56 to 1.62 Å, while 7 other O atoms move 0.5 to 0.9 Å. At a charge of 0, with one unpaired electron and 81% of the atoms' spin on one O, one O atom nearby moves 2.0 Å, and then has 1 O at 1.39 Å, while 2 other O atoms move 1.0 to 1.3 Å towards the site. At a charge of +1, one O atom nearby moves 2.5 Å, and then has 2 O at 1.44 to 1.49 Å, while one other O atom moves 1.3 Å towards the site. At a charge of +2, with one unpaired electron and 83% of the atoms' spin on two O, one O atom nearby moves 2.4 Å, and then has 2 O at 1.44 to 1.49 Å.", "At a charge of 0, HSE06 leaves a force of 1.1 eV/Å, net of any in the perfect cell, on an atom, so that state might gain up to some tenths of an eV by relaxing. With self-interaction taken out, the study in r²SCAN traps a hole 4.26 eV from the valence-band top, at a charge of −2. Methods can differ by half an eV or more on such a carrier, even on one structure.", "At a charge of +3 and +1 at least one starting structure didn't settle, or rearranged the whole cell, and is left out. At a charge of −1 or above, the vacancy's holes can bond the anions around it in many ways. So further starting structures brought those anions together, or moved one towards the empty site. The most promising new structures, if any, were also relaxed in r²SCAN, and count where it finds them clearly lower. A still lower one isn't ruled out.", "In the study in r²SCAN, the last hole at a charge of +2 is bound hardly more deeply, if at all, than one that traps itself in the perfect crystal, which gains 1.08 eV with its self-interaction avoided. So it may belong or pass to the host, and that charge may not be stable. HSE06 often makes so wide a gap too narrow, by a few tenths of an eV or, in the widest, by over 2 eV, so levels may lie further from one edge or both than is given, and one just inside the true gap may be missed."]}, "run_times": {"this_property": ["Our DFT code, r²SCAN single point (80 atoms, 12 k-points): 15 s on 16 vCPUs (AMD EPYC).", "Our DFT code, HSE06 single point with band energies (80 atoms, 9 k-points, bands at 1 k-point): 5.8 min on 32 vCPUs (AMD EPYC).", "Our DFT code, r²SCAN single point with band energies (80 atoms, 30 k-points, bands at 4 k-points): 22 s on 16 vCPUs (AMD EPYC).", "Our DFT code, r²SCAN DFPT Γ-point phonons, permittivity and Born charges with their ground state (80 atoms, 12 k-points, further k-points of its own for the field's response): 7.9 min on 16 vCPUs (AMD EPYC).", "pydefect, finite-size charge corrections, 74 runs: 2 to 9 s each on 4 vCPUs, summing to 3.5 min.", "Its runs, timed or not, include those on the perfect crystal, and the semilocal search for the defect's structures."]}}